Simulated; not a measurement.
{"formula": "La6O8Se", "space_group": "R-3", "property": "lattice thermal conductivity", "of": {"temperature_K": 600}, "method": {"name": "the phonons' Boltzmann equation with three-phonon, four-phonon and isotope scattering, and wave-like tunnelling between branches, on forces from r²SCAN", "program": "The DFT code, phono3py 4.13 and FourPhonon 1.3, with our own scripts for the force constants", "known_error": "In our tests near 300 K, some in PBEsol, crystals that were too anharmonic for this method or had imaginary modes came out at 0.3 to 4 times the measured value."}, "notes": ["The crystal is taken as perfectly ordered, and any mixing of its elements on one kind of site, as in a solid solution, would usually lower the conductivity, and greatly if their masses differ widely.", "An element's sites are numbered in the order in which the structure lists them.", "Wavevectors q are in the reciprocal axes of the conventional cell.", "The remaining notes are on the crystal's structure and ground state.", "The gap in r²SCAN is typically 20 to 30% too narrow, by our tests."], "caution": "Some of these results are doubtful; see the notes after them.", "values": {"conductivity_W_per_m_K": null}, "structure": {"cell": {"a": 6.942, "c": 19.71}, "sites": [["La", "18f", 0.0095, 0.3195, 0.2445], ["O", "6c", 0, 0, 0.3167], ["O", "18f", 0.0057, 0.3471, 0.7885], ["Se", "3a", 0, 0, 0]], "relaxed_in": "r²SCAN", "starting_structure": "a calculated one from the Alexandria database"}, "ground_state": {"method": "r²SCAN", "program": "dft", "energy_above_hull_meV_per_atom": 78, "magnetic_order": "none"}, "notes_on_the_results": {"notes": ["The conductivity isn't settled, since at 600 K the calculated widths of its phonons are on average 20.6% of their frequencies, counting none as over 100%, and we trust this perturbation theory only up to 8%. The fitted force constants give no imaginary phonon.", "The solution itself came to 0.88 W/(m K), as a mean over directions. That and the figures below may be far off, and count as no values. In our tests, crystals that were too anharmonic mostly came out at 0.4 to 0.9 times their measured conductivities, but CuI at 4 times. The force constants were fitted to the forces in 92 randomly displaced supercells, with Born charges found by perturbation theory with r²SCAN.", "By direction, the solution came to 0.97 W/(m K) in the plane of a and b, and 0.71 along c.", "The heat capacity is 2.19 MJ/(m³ K). In displacements as large as classical thermal motion's, the cubic forces are 21% of the harmonic ones. The strongest bonds set that figure, which says little of a loosely held atom. Over all the modes, most of which carry little heat, the phonons' widths are on average 20.6% of their frequencies. Four-phonon collisions make 29% of the scattering of those that carry the heat.", "Half of the heat is carried by phonons below 39 cm⁻¹, and nine tenths below 330, in a spectrum that reaches 522. Half is carried by free paths of over 3.4 nm, in modes that hold 0.53% of the heat capacity. Half is carried by phonons that are faster than 2.3 km/s, and half by those that live longer than 1.2 ps. These medians follow whichever modes still carry the heat, so more scattering can raise them.", "By frequency, in steps of 50 cm⁻¹ from zero, the shares of the heat are 61, 10, 7, 6, 3, 2, 4, 2 and 4%, with 2% above 450. By branch, counted from the lowest at each wavevector, the first 6 carry 15, 42, 10, 1, 1 and 1%, and the other 39 together 31%.", "These are the 8 modes with the largest shares of the heat on this mesh of 441 wavevectors, each with its number of equivalent wavevectors, its frequency, speed and lifetime, and their joint share: branch 2 at q = (1/7, 0, 0), ×6, 24 cm⁻¹, 2.9 km/s, 12 ps, 13.4%; branch 2 at q = (0, 1/7, 1/3), ×6, 26 cm⁻¹, 2.9 km/s, 6.2 ps, 5.5%; branch 2 at q = (1/7, 0, 1/3), ×6, 24 cm⁻¹, 2.7 km/s, 6.5 ps, 4.8%; branch 1 at q = (1/7, 0, 0), ×6, 19 cm⁻¹, 2.3 km/s, 7.1 ps, 4.8%; branch 2 at q = (0, 0, 1/3), ×2, 15 cm⁻¹, 2.5 km/s, 17 ps, 3.1%; branch 1 at q = (0, 0, 1/3), ×2, 15 cm⁻¹, 2.5 km/s, 17 ps, 3.1%; branch 2 at q = (1/7, 1/7, 0), ×6, 37 cm⁻¹, 2.5 km/s, 5.3 ps, 3.0%; branch 3 at q = (1/7, 0, 0), ×6, 36 cm⁻¹, 4.1 km/s, 1.2 ps, 2.6%. The modes nearest Γ also stand for the longer waves that the mesh misses, so their shares, and those of the lowest frequencies, depend on the mesh. The four-phonon rates are sampled at random, so the lifetime and share of a mode that is scattered mostly that way can be far off.", "It would be 17% higher without four-phonon scattering, the same with one isotope of each element, and the same by relaxation times. Tunnelling between modes gives 64% of it, or 0.56 W/(m K), which is left out of the shares of the heat above. Our own correction for the longest sound waves, which phono3py's mesh samples poorly, gives 6% of the conductivity. In grains of 100 nm, whose walls scatter every phonon, it is 0.85 W/(m K), or 97% as much. That includes 0.56 W/(m K) of tunnelling, which was calculated again with the walls' scattering added to the modes' widths. Of the heat in those grains, tunnelling aside, half is carried below 44 cm⁻¹ and nine tenths below 339, and the lowest three branches carry 62%. With tunnelling, the conductivity within such a grain is 0.93 W/(m K) along a, 0.93 along b and 0.69 along c. Tunnelling isn't calculated again for the mean values without four-phonon scattering and with one isotope of each element, but is held at 0.56 W/(m K).", "By the fitted force constants, the lowest optical mode at Γ is 85 cm⁻¹, with 71% of its kinetic energy on La and 27% on O (18% on O1); and the lowest mode of the waves that double the cell, at q = (0, 0, 3/2), is 25 cm⁻¹, with 74% of its kinetic energy on La and 26% on O (20% on O1). Under 40 cm⁻¹ the fit can be off by tens of cm⁻¹, and can hide a weak instability. A mode can be low because its atoms are heavy, so these shares needn't show which atom is held most loosely.", "At 600 K its phonons are strongly damped. Heat then also shifts their frequencies, which is left out, and can change the value by a third or more.", "A separate calculation of its harmonic spectrum, by frozen waves, found no imaginary mode at its own wavevectors."]}, "run_times": {"this_property": ["Drawing of randomly displaced supercells: 2 s on 4 vCPUs (AMD EPYC).", "r²SCAN single point, 52 runs: from 11 s (60 atoms, 2 k-points) to 42 s (75 atoms, 2 k-points) on 4 vCPUs, summing to 19 min.", "r²SCAN single point, 44 runs: from 6 s (60 atoms, 4 k-points) to 34 s (75 atoms, 4 k-points) on 16 vCPUs, summing to 9.2 min.", "r²SCAN DFPT permittivity and Born charges with their ground state (15 atoms, 50 k-points, further k-points of its own for the field's response): 8 s on 16 vCPUs (AMD EPYC).", "phono3py and FourPhonon, phonon Boltzmann transport with three-phonon scattering and randomly sampled four-phonon processes, after a fit of force constants to given forces (15 atoms, 441 three-phonon q-points): 5.8 min on 16 vCPUs (Intel Xeon).", "Together these used 5.3 vCPU-hours."]}}